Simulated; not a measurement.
{"formula": "PrErH2Cl4", "space_group": "P-6m2", "property": "point defect", "of": {"defect": "interstitial Er"}, "method": {"name": "HSE06 supercell at one k-point, with the atoms held where r²SCAN+rVV10 left them after a search in PBEsol, and corrected for its size, with the 4f electrons of Er held in the core, as many as Er³⁺ has", "program": "VASP 6.6.1, with our DFT code for the band gap and the permittivities, and pydefect 0.10.1 for the correction", "known_error": "This sort of defect wasn't checked systematically, but donors' levels deeper than 0.1 eV were 0.3 eV from measured ones on average, and anion vacancies' 0.5 eV; any level at which the 4f shell of Er gains or loses an electron is missing, and so is any charge that needs one."}, "notes": ["Charges from +3 to +1 were calculated, in a supercell of 56 atoms whose images lie 10.1 Å apart. There, at one mean-value k-point, away from Γ, VASP relaxed eight defect structures with PBEsol, and then, with r²SCAN+rVV10, the best at each charge that the defect held. A relaxation stops, often at its first step in the second functional, once it is predicted to gain under 4 meV more in the first or 8 meV in the second, and that gain is counted. One that runs out of steps may have up to 50 meV left. The size correction (after Kumagai and Oba) uses a static permittivity of 3.8 to 8.7 by axis.", "VASP then ran HSE06 on three of the defect's structures and on the perfect cell, with the atoms held. Those are the states that were stable in r²SCAN or might become so, and the hybrid hasn't tested any other charge. The valence-band top is the perfect cell's highest level, moved by r²SCAN's step from its k-point to the true top, and the gap of 5.0 eV is HSE06's by our DFT code. The 4f electrons of Pr and Er are held in the core, so any band edge, level or trapping that they would bring is left out.", "Each charge's spin was chosen at a k-point that splits degenerate levels, and in PBEsol unless another came close there, so a higher one may be the true one. Only its likeliest places were calculated, so a lower one may have been missed. Only the nearest neighbours are listed, so longer bonds may be left out.", "The remaining notes are on the crystal's structure and ground state.", "Pr and Er are calculated as trivalent, with their 4f electrons held in the core, so those moments and levels are left out. Their PAW files are pslibrary's, regenerated with an added f projector that was set by agreement with VASP.", "The gap in r²SCAN+rVV10 is usually too narrow, but the 4f levels that are left out, above all Pr's and Tb's, can really lie inside a wide gap, and make the real one narrower still."], "caution": "Some of these results are doubtful; see the notes after them.", "structure": {"cell": {"a": 3.813, "c": 12.943}, "sites": [["Pr", "1a", 0, 0, 0], ["Er", "1b", 0, 0, 0.5], ["H", "1c", "1/3", "2/3", 0], ["H", "1f", "2/3", "1/3", 0.5], ["Cl", "2h", "1/3", "2/3", 0.3691], ["Cl", "2i", "2/3", "1/3", 0.1424]], "relaxed_in": "r²SCAN+rVV10", "starting_structure": "a calculated one from the Open Quantum Materials Database"}, "values": {"host_band_gap_eV": 5.0, "stable_charges": [3, 2, 1, 0], "further_charges_may_be_stable": true, "transition_levels": [{"charges": "+3/+2", "above_valence_band_eV": 2.97, "below_conduction_band_eV": 2.03}, {"charges": "+2/+1", "above_valence_band_eV": 3.92, "below_conduction_band_eV": 1.08}, {"charges": "+1/0", "above_valence_band_eV": null, "below_conduction_band_eV": null}]}, "ground_state": {"method": "r²SCAN+rVV10", "program": "our DFT code", "energy_above_hull_meV_per_atom": 31, "magnetic_order_without_4f_moments": "none"}, "notes_on_the_results": {"notes": ["As the Fermi level rises through the gap, the defect's charge goes from +3 to +2, then +1, then 0. (+3/+2) lies 2.97 eV above the valence-band top and 2.03 eV below the conduction-band bottom. (+2/+1) lies 3.92 eV above the valence-band top and 1.08 eV below the conduction-band bottom. (+1/0) isn't settled: at a charge of 0, its electron might trap itself in so polar a crystal, and no distortion that would trap it was calculated. It isn't known whether the defect can turn negative.", "Counting from the valence-band top, the study from r²SCAN+rVV10's energies, in the same gap, has (+3/+2) at 2.89 eV; (+2/+1) at 3.84 eV; (+1/0) not settled.", "At a charge of +3, it has 6 Cl at 2.59 Å. At a charge of +2, with one unpaired electron and 64% of the atoms' spin on one Er, it has 6 Cl at 2.65 Å. At a charge of +1, it has 6 Cl at 2.66 to 2.70 Å.", "HSE06 often makes so wide a gap too narrow, by a few tenths of an eV or, in the widest, by over 2 eV, so levels may lie further from one edge or both than is given, and one just inside the true gap may be missed."]}, "run_times": {"this_property": ["Our DFT code, r²SCAN single point, 2 runs (8 atoms): 4 s (72 k-points) and 5 s (300 k-points) on 4 vCPUs (AMD EPYC).", "Our DFT code, r²SCAN single point with band energies, 3 runs (8 atoms): from 8 s (72 k-points, bands at 8 k-points) to 15 s (72 k-points, bands at 64 k-points) on 4 vCPUs (Intel Xeon), summing to 31 s.", "Our DFT code, HSE06 single point with band energies (8 atoms, 50 k-points, bands at 1 k-point): 13 s on 16 vCPUs (AMD EPYC).", "Our DFT code, r²SCAN DFPT Γ-point phonons, permittivity and Born charges with their ground state (8 atoms, 72 k-points, 72-point k-mesh for the field's response in a reduced basis, 200-point k-mesh for the sum of the electric susceptibility): 1.7 min on 4 vCPUs (AMD EPYC).", "pydefect, finite-size charge corrections, 14 runs: 2 to 3 s each on 4 vCPUs (AMD EPYC), summing to 29 s.", "Its runs, timed or not, include those on the perfect crystal, and the semilocal search for the defect's structures."]}}